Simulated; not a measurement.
{"formula": "Ca2LaInSe4", "space_group": "P2/m", "property": "band gap", "method": {"name": "HSE06, without phonons or spin–orbit coupling, but for the values that name the coupling", "program": "dft", "known_error": "In our tests on 27 semiconductors to which it gave under 1 eV, HSE06 missed the measured gap by 0.2 eV on average."}, "notes": ["The change that spin–orbit coupling makes to the gap is from HSE06 made self-consistent with it.", "Coordinates of k are in the reciprocal axes of the conventional cell."], "caution": "The crystal's structure or ground state is in some doubt; see the notes after the results.", "structure": {"cell": {"a": 7.341, "b": 4.29, "c": 7.541, "beta": 108.63}, "sites": [["Ca", "1a", 0, 0, 0], ["Ca", "1f", 0, 0.5, 0.5], ["La", "1e", 0.5, 0.5, 0], ["In", "1g", 0.5, 0, 0.5], ["Se", "2m", 0.2421, 0, 0.7562], ["Se", "2n", 0.2342, 0.5, 0.23]], "relaxed_in": "r²SCAN+rVV10", "starting_structure": "a calculated one from the Alexandria database"}, "values": {"band_gap_eV": 0.27, "gap_type": "indirect", "valence_top_at": "zone-boundary point k = (0, 0, 0.5)", "conduction_bottom_at": "Γ", "least_direct_gap_eV": 0.95, "least_direct_gap_at": "zone-boundary point k = (0.5, 0, −0.5)", "band_gap_with_spin_orbit_eV": 0.26, "least_direct_gap_with_spin_orbit_eV": 0.95}, "ground_state": {"method": "r²SCAN+rVV10", "program": "dft", "energy_above_hull_meV_per_atom": 117, "band_gap_eV": 0.0, "magnetic_order": "none"}, "notes_on_the_results": {"notes": ["The remaining notes are on the crystal's structure and ground state.", "The ground state's bands, in r²SCAN+rVV10, touch or overlap only slightly, and that functional can close a real gap."]}, "run_times": {"this_property": ["HSE06 single point with band energies, 7 runs (8 atoms): from 10 s (16 k-points, bands at 2 k-points) to 35 s (80 k-points, bands at 10 k-points) on 16 vCPUs (AMD EPYC), summing to 2.4 min.", "r²SCAN+SOC single point with band energies (8 atoms, 120 k-points, with a search for the band edges over many further k-points): 17 s on 16 vCPUs (AMD EPYC).", "HSE06+SOC single point with band energies, 2 runs (8 atoms, 45 k-points): 2.5 min (bands at 2 k-points) and 3.3 min (bands at 7 k-points) on 16 vCPUs (AMD EPYC).", "r²SCAN single point (8 atoms, 48 k-points): 8 s on 4 vCPUs (AMD EPYC).", "r²SCAN single point (8 atoms, 384 k-points): 11 s on 16 vCPUs (AMD EPYC).", "r²SCAN single point with band energies (8 atoms, 224 k-points, bands at 312 k-points): 15 s on 16 vCPUs (AMD EPYC).", "r²SCAN single point with band energies (8 atoms, 224 k-points, bands at 10 k-points): 31 s on 4 vCPUs (Intel Xeon).", "Together these used 2.4 vCPU-hours."]}}